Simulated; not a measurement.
{"formula": "NiRuSe4", "space_group": "P2_1/c", "property": "relaxed structure and formation energy", "method": {"name": "r²SCAN", "program": "dft", "known_error": "On compounds other than oxides and halides in our tests, it missed measured formation enthalpies by 0.06 eV per atom and volumes by 1.6% on average. Its competing phases and elements may have used any of our builds. Put on one zero, their energies agreed within 0.13 meV per atom in nine of ten, but about one magnetic run in fifty ended in another state."}, "notes": ["A learned potential took the relaxation's first steps, and DFT finished it. No distortion of lower symmetry was looked for, except any that an order of spins or orbitals brings, so the crystal may be unstable against one.", "The hull is built from a list of measured and predicted phases of these elements, in the same method. Most of those were relaxed by a learned potential and then loosely by DFT, which in a few left the potential's cell as it was.", "In our tests the cohesive energies of 22 transition metals missed by 0.4 eV per atom on average, and a compound carries its elements' errors in proportion.", "A label such as Se1 counts that element's sites, in the structure's order.", "Our list of phases has no other structure of this formula, so none was compared.", "r²SCAN's large moments can open a gap in a chalcogenide or pnictide of Fe, Co or Ni that is really a metal, as FeSe is, though a real gap may also be over twice as wide.", "r²SCAN can choose the wrong magnetic order, or give one to a crystal that really has none."], "values": {"formation_energy_eV_per_atom": -0.417, "energy_above_hull_meV_per_atom": 8, "cohesive_energy_eV_per_atom": 3.93, "band_gap_eV": 0.05, "gap_is_direct": false, "least_direct_gap_eV": 0.31, "density_g_per_cm3": 7.3, "volume_Å3_per_atom": 18.04, "magnetic_order": "antiferromagnetic", "kind_of_order_is_decided_in_this_method": true, "net_moment_μB_per_formula_unit": 0.0, "dimensions_of_bonding": 3, "is_polar": false, "nearest_neighbours_Å": {"Se–Se": 2.42, "Ru–Se": 2.48, "Ni–Se": 2.52}, "neighbours": {"Ni": "6 Se (4 at 2.52 and 2 at 2.54 Å) [NiSe₆ octahedron, angles 85 to 95°]", "Ru": "6 Se (4 at 2.48 and 2 at 2.49 Å) [RuSe₆ octahedron, angles 86 to 94°]", "Se1": "1 Se at 2.42 Å, 1 Ru at 2.48 Å and 2 Ni at 2.52 Å", "Se2": "1 Se at 2.46 Å, 2 Ru at 2.48 and 2.49 Å and 1 Ni at 2.54 Å"}, "lowest_mixture_of_other_formulas": [{"formula": "NiSe2", "space_group": "Pa-3", "share_of_atoms": 0.5, "formation_energy_eV_per_atom": -0.325, "structure_is_from": "the Materials Project"}, {"formula": "RuSe2", "space_group": "Pa-3", "share_of_atoms": 0.5, "formation_energy_eV_per_atom": -0.524, "structure_is_from": "the Materials Project"}], "energy_above_that_mixture_meV_per_atom": 8}, "structure": {"cell": {"a": 6.002, "b": 6.006, "c": 6.004, "beta": 90.21}, "sites": [["Ni", "2a", 0, 0, 0], ["Ru", "2d", 0.5, 0, 0.5], ["Se", "4e", 0.1194, 0.115, 0.3866], ["Se", "4e", 0.3871, 0.6204, 0.3789]], "relaxed_in": "r²SCAN", "before_relaxation": {"source": "a calculated one, made by putting other elements into a structure from the Materials Project or the Crystallography Open Database and relaxing it with the learned potential PET-OMat", "space_group": "P2_1/c", "cell": {"a": 5.98, "b": 6.003, "c": 6.005, "beta": 90.43}, "sites": [["Ni", "2a", 0, 0, 0], ["Ru", "2d", 0.5, 0, 0.5], ["Se", "4e", 0.1193, 0.1211, 0.3814], ["Se", "4e", 0.3814, 0.6214, 0.3772]]}}, "notes_on_the_results": {"notes": ["Through its 6 Se, Ni shares corners with 4 Ni (Ni–Se–Ni 115°) and 8 Ru. Through its 6 Se, Ru shares corners with 8 Ni and 4 Ru (Ru–Se–Ru 117°).", "The formation energy is relative to ferromagnetic fcc Ni, hcp Ru and trigonal Se.", "The band gap is indirect, from the zone-boundary point k = (0, 0.5, 0) to Γ. The least direct gap lies at Γ. Here k is in the reciprocal axes of the conventional cell."]}, "run_times": {"relaxation_and_ground_state": ["r²SCAN single point, 3 runs (12 atoms): from 10 s (48 k-points, spin-polarised) to 63 s (392 k-points, spin-polarised) on 4 vCPUs (AMD EPYC), summing to 1.8 min.", "r²SCAN single point, 17 runs (spin-polarised): from 14 s (12 atoms, 200 k-points, light settings) to 62 s (24 atoms, 120 k-points, light settings) on 16 vCPUs (AMD EPYC), summing to 8.2 min.", "r²SCAN relaxation, 2 runs (12 atoms, spin-polarised): 38 s (200 k-points, 6 steps) and 40 s (180 k-points, 5 steps) on 16 vCPUs (AMD EPYC).", "r²SCAN single point with band energies, 3 runs (12 atoms, 180 k-points, spin-polarised): from 25 s (bands at 7 k-points) to 40 s (bands at 320 k-points) on 16 vCPUs (AMD EPYC), summing to 94 s.", "Together these used 3.1 vCPU-hours."]}}